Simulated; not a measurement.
{"formula": "NbSn", "space_group": "P2_13", "property": "plasma frequency and Fermi velocity", "method": {"name": "r²SCAN", "program": "The DFT code and BoltzTraP2 26.3.1", "known_error": "In our tests on 28 metals, its plasma frequencies missed the measured ones by 13% in the median and were mostly too high, most of all in the magnets Fe and FeSn, at 1.7 and 2.6 times the measured."}, "notes": ["BoltzTraP2 interpolated the bands from 195 irreducible k-points. The sums over the Fermi surface are at 300 K, without spin–orbit coupling. The plasma frequency is Drude's, unscreened. All electrons are taken to have one mean free path λ, which isn't calculated. Correlations that make electrons heavier are left out."], "values": {"plasma_frequency_eV": 3.48, "rms_fermi_velocity_1e5_m_per_s": 4.78, "resistivity_times_mean_free_path_1e-16_ohm_m2": 19.9}, "structure": {"cell": {"a": 5.446}, "sites": [["Nb", "4a", 0.1106, 0.1106, 0.1106], ["Sn", "4a", 0.4036, 0.4036, 0.4036]], "relaxed_in": "r²SCAN", "starting_structure": "a calculated one from the Alexandria database"}, "ground_state": {"method": "r²SCAN", "program": "dft", "energy_above_hull_meV_per_atom": 57, "magnetic_order": "none"}, "notes_on_the_results": {"notes": ["On their own k-mesh, these sums have 0.41 states per eV and atom at the Fermi level."]}, "run_times": {"this_property": ["r²SCAN single point with band energies, 2 runs (8 atoms, 250 k-points): 13 s (bands at 35 k-points) and 20 s (bands at 88 k-points) on 4 vCPUs (AMD EPYC).", "r²SCAN single point with band energies, 3 runs (8 atoms, 250 k-points): from 9 s (bands at 195 k-points) to 18 s (bands at 320 k-points) on 16 vCPUs (AMD EPYC), summing to 44 s.", "BoltzTraP2, band interpolation and Boltzmann transport, 3 runs (8 atoms, 6 bands): from 3 s (35 irreducible k-points) to 3 s (195 irreducible k-points) on 4 vCPUs (AMD EPYC), summing to 9 s.", "Together these used 15 vCPU-minutes."]}}